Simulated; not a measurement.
{"formula": "CeBiPuO2", "space_group": "I4mm", "property": "band gap", "method": {"name": "HSE06, without phonons or spin–orbit coupling", "program": "dft", "known_error": "In our tests HSE06 left no gap in two magnets that are measured to have one of about 1 eV or more."}, "notes": ["The calculation keeps the crystal's symmetry, so it could miss a gap that needs orbitals or charges to order, or atoms to pair.", "The remaining notes are on the crystal's structure and ground state.", "r²SCAN leaves the 4f electron of trivalent Ce at the Fermi level, which can make an insulator a metal. A partly filled 4f shell has several states in r²SCAN, and a calculation can end in one that is up to 0.1 eV per atom above the lowest.", "A partly filled 5f shell has several states in r²SCAN, and a calculation can end in one that is up to 0.1 eV per atom above the lowest, with another gap and another ranking of the magnetic orders. In our tests, r²SCAN's volumes for metals with moments on plutonium ran from 6% too small to 10% too large.", "The ground state's moments on plutonium are the spins alone, without the orbital moments that spin–orbit coupling brings. The real moments on plutonium, and their order, may be quite different, and in many such metals they vanish.", "DFT can miss strong correlation in the 5f bands of plutonium, so the real states at the Fermi level may be quite different.", "Without a U, r²SCAN can turn an insulating oxide or halide with moments into a metal.", "r²SCAN can give a metal moments that are too large, or that the real one lacks, and can choose the wrong order."], "caution": "The crystal's structure or ground state is in some doubt; see the notes after the results.", "structure": {"cell": {"a": 3.986, "c": 13.412}, "sites": [["Ce", "2a", 0, 0, 0], ["Bi", "2a", 0, 0, 0.3366], ["Pu", "2a", 0, 0, 0.6797], ["O", "4b", 0, 0.5, 0.0898]], "relaxed_in": "r²SCAN", "starting_structure": "a calculated one from the Alexandria database"}, "values": {"band_gap_eV": 0.0}, "ground_state": {"method": "r²SCAN", "program": "dft", "energy_above_hull_meV_per_atom": 0, "band_gap_eV": 0.0, "band_gap_with_spin_orbit_eV": 0.0, "magnetic_order": "ferromagnetic", "kind_of_order_is_decided_in_this_method": false}, "notes_on_the_results": {"notes": ["Neither spin has a gap at the Fermi level in HSE06.", "The remaining notes are on the crystal's structure and ground state.", "The magnetic order is undecided, since an order that lay near or below parallel spins in rougher runs has no final run on this structure.", "A distortion to a lower symmetry strains the crystal by up to 0.9% and shifts atoms by up to 0.05 Å, which is averaged out in the structure that is given."]}, "run_times": {"this_property": ["HSE06 single point with band energies, 2 runs (5 atoms, 135 k-points, bands at 14 k-points, spin-polarised): 25 to 49 min each on 16 vCPUs.", "PBEsol+U single point, with its SCF unconverged (5 atoms, 24 k-points, spin-polarised): 18 s on 4 vCPUs (AMD EPYC).", "PBEsol+U single point, 3 runs (5 atoms, 24 k-points, spin-polarised): 10 to 97 s each on 4 vCPUs (AMD EPYC), summing to 2.0 min.", "PBEsol+U search for the lowest filling of the orbitals (5 atoms, 24 k-points, spin-polarised, light settings): 76 s on 4 vCPUs (AMD EPYC).", "Together these used 20 vCPU-hours."]}}